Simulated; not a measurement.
{"formula": "BiCrO4F", "space_group": "C2/m", "property": "elastic stiffness", "method": {"name": "r²SCAN, from the stresses under strains of about 1% with the atoms relaxed, at 0 K", "program": "dft", "known_error": "In our tests of r²SCAN on semiconductors and insulators without moments, the bulk modulus was typically 6% from the measured one (167 crystals), and the shear modulus 4%, mostly too high (57)."}, "notes": ["The constants are the independent ones, in Voigt's notation, with x along a and y in the plane of a and b.", "The values leave out spin–orbit coupling."], "caution": "Some of these results are doubtful; see the notes after them.", "values": {"bulk_modulus_GPa": null, "shear_modulus_GPa": null, "young_modulus_GPa": null, "poisson_ratio": null, "elastically_stable": null, "elastic_constants_GPa": {"C11": 72.6, "C12": 23.2, "C13": 40.2, "C22": 167, "C23": 25.6, "C33": 105, "C44": 12.9, "C55": 31.6, "C66": 0.2, "C15": 9.9, "C25": -4.9, "C35": 5.5, "C46": -0.7}, "density_g_per_cm3": 5.1}, "structure": {"cell": {"a": 9.503, "b": 7.255, "c": 6.776, "beta": 106.58}, "sites": [["Bi", "4i", 0.2037, 0, 0.1262], ["Cr", "4i", 0.3495, 0, 0.7166], ["O", "4i", 0.2476, 0, 0.4778], ["O", "4i", 0.4801, 0, 0.2741], ["O", "8j", 0.1885, 0.3193, 0.1558], ["F", "4i", 0.0143, 0, 0.8213]], "relaxed_in": "r²SCAN", "starting_structure": "a calculated one from the Alexandria database"}, "ground_state": {"method": "r²SCAN", "program": "dft", "energy_above_hull_meV_per_atom": 0, "magnetic_order": "none"}, "notes_on_the_results": {"notes": ["Hill's mean would give a bulk modulus of 55.5 GPa and a shear modulus of 13.4 GPa. Those may be far off, and don't count as results, since a strain in the proportions ε₄ = 0.1, ε₆ = 1 costs too little to tell whether the crystal is mechanically stable.", "The remaining notes are on the crystal's structure and ground state.", "Without spin–orbit coupling, a wide gap in r²SCAN of an oxide of Bi is typically within about 10% of the measured edge of absorption."]}, "run_times": {"this_property": ["r²SCAN relaxation in a fixed cell for the elastic constants, 9 runs (14 atoms, 84 k-points): from 12 s (5 steps) to 33 s (7 steps) on 16 vCPUs, summing to 3.4 min."]}}